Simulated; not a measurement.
{"series": "Mo through sheets with one chalcogen vacancy in the upper face", "what_changes": "the sheet", "about": "These values are gathered from the members' own records, and the series may have further members that aren't given here. A pair of members is compared in the methods that have both. The methods disagree on it if two put it in opposite orders, each by more than any stated margin, and it's otherwise too close to tell if one is within that margin. Signs are counted likewise. A percentage is null where the mean size is within the margin. Agreement between methods doesn't show that they're right.", "quantities": [{"quantity": "the barrier for one neutral atom to pass through, from where it lands on the upper face (0 where it falls into the opening; a low one can hide a deep trap, as it leaves out the energy to get away), in eV", "methods_and_checks": ["Plane-wave PAW DFT in our DFT code, on a neutral, free-standing sheet. r²SCAN+rVV10 (in TaS₂ and NbS₂, rev-vdW-DF2) relaxed the minima and paths, which the learned potential PET-MAD-S 1.6 proposed, and the other functionals are single points at its structures. The barriers are unchecked, as we found no measured one for a metal's passage through a known opening. Against related measurements, mostly on supported sheets or bulk crystals, r²SCAN+rVV10 missed two of our marks. Taking a top under the free atom's energy plus 0.3 eV as passable, it gave 4 of 5 reported outcomes (3 of them inferred with DFT's help), but not the only one that was blocked, Au at bilayer silica. For K on graphene it gave a binding 46% (0.46 eV) stronger, and a height just over 7% lower, than those on graphite, against marks of 25% and 7%. It met our marks on 6 bond lengths in graphene's holes (1.2% off on average; 4 are EXAFS fits of N-doped carbon powders) and on adatoms' sites and magnetism (5 of 6 right, but not Co's site). The search can miss a lower path or minimum. A second one, with other random starts and twice the effort, moved 5 of 58 random cases' barriers by over 0.1 eV: one down by 0.4 eV (53%), and four up by 8 to 14%. Another learned potential led DFT to a barrier over 0.1 eV lower in 2 of 27 (by 4 to 5%), and to such a deeper minimum in 1 of 28 (by 7% of its binding). Cells about twice as large moved 10 barriers by 0.05 eV on average (1.5% of their mean, but 45% of the smallest), and their binding energies by up to 7%, though the cases that depend most on the k-mesh weren't among them. In 4 cases VASP, on the same structures, differed by up to 0.02 eV in the barrier (at most 8%) and up to 0.13 eV in the binding energy (29% of that one)."], "members": [{"member": "monolayer 1H-MoSe₂", "note": "On the way from below the atom meets a trap, out of which it has to climb about 2.9 eV in r²SCAN+rVV10, more than the barrier from that side. A negative barrier means that those single points put the top's structure under the landing's, so that they show no barrier at that structure. In r²SCAN+rVV10 the cell's moment is 2 μB at the upper landing and 4 at the top, so the barrier assumes that the spin changes freely on the way. The top is a crossing of two electronic states, and not a smooth saddle. Other functionals would put that crossing elsewhere, so their single points there are probably too low.", "r²SCAN+rVV10": 2.93, "HSE06+rVV10": 3.15, "rev-vdW-DF2": 2.89, "RPBE": 2.72}, {"member": "monolayer 1H-MoS₂", "note": "On the way from below the atom meets a trap, out of which it has to climb about 3.7 eV in r²SCAN+rVV10, more than the barrier from that side. In r²SCAN+rVV10 the cell's moment is 2 μB at the upper landing and 0 at the top, so the barrier assumes that the spin changes freely on the way.", "r²SCAN+rVV10": 3.73, "HSE06+rVV10": 3.64, "rev-vdW-DF2": 3.34, "RPBE": 3.65}, {"member": "monolayer 1H-MoTe₂", "note": "In r²SCAN+rVV10 the cell's moment is 0 μB at the upper landing and 4 at the top, so the barrier assumes that the spin changes freely on the way. In r²SCAN+rVV10 the opening holds the atom 3.4 eV more tightly than the perfect sheet does, so getting away costs more than passing.", "r²SCAN+rVV10": 2.28, "HSE06+rVV10": 2.17, "rev-vdW-DF2": 2.5, "RPBE": 2.43}, {"member": "monolayer 1H-NbS₂", "note": "A trap lies on the path, out of which the atom has to climb about 1.9 eV in rev-vdW-DF2, more than the barrier from above. On the way from below the atom meets a trap, out of which it has to climb about 1.9 eV in rev-vdW-DF2, more than the barrier from that side.", "rev-vdW-DF2": 1.47, "r²SCAN+rVV10": 1.67, "RPBE": 1.53}, {"member": "monolayer 1H-TaS₂", "note": "A trap lies on the path, out of which the atom has to climb about 2.2 eV in rev-vdW-DF2, more than the barrier from above. On the way from below the atom meets a trap, out of which it has to climb about 2.2 eV in rev-vdW-DF2, more than the barrier from that side.", "rev-vdW-DF2": 2.01, "r²SCAN+rVV10": 2.09, "RPBE": 2.24}, {"member": "monolayer 1H-WSe₂", "note": "On the way from below the atom meets a trap, out of which it has to climb about 2.2 eV in r²SCAN+rVV10, more than the barrier from that side. The top is a crossing of two electronic states, and not a smooth saddle. Other functionals would put that crossing elsewhere, so their single points there are probably too low.", "r²SCAN+rVV10": 3.78, "HSE06+rVV10": 3.9, "rev-vdW-DF2": 3.65, "RPBE": 3.5}, {"member": "monolayer 1H-WS₂", "note": "On the way from below the atom meets a trap, out of which it has to climb about 3.7 eV in r²SCAN+rVV10, more than the barrier from that side. In r²SCAN+rVV10 the cell's moment is 2 μB at the upper landing and 0 at the top, so the barrier assumes that the spin changes freely on the way.", "r²SCAN+rVV10": 4.87, "HSE06+rVV10": 4.95, "rev-vdW-DF2": 4.58, "RPBE": 5.0}, {"member": "monolayer 1T-HfSe₂", "r²SCAN+rVV10": 1.59, "HSE06+rVV10": 1.66, "rev-vdW-DF2": 1.27, "RPBE": 1.5}, {"member": "monolayer 1T-HfS₂", "note": "In r²SCAN+rVV10 the cell's moment is 0 μB at the upper landing and 2 at the top, so the barrier assumes that the spin changes freely on the way.", "r²SCAN+rVV10": 2.54, "HSE06+rVV10": 2.71, "rev-vdW-DF2": 2.15, "RPBE": 2.28}, {"member": "monolayer 1T-PtSe₂", "note": "On the way from below the atom meets a trap, out of which it has to climb about 0.8 eV in r²SCAN+rVV10, more than the barrier from that side. A negative barrier means that those single points put the top's structure under the landing's, so that they show no barrier at that structure. In r²SCAN+rVV10 the cell's moment is 2 μB at the upper landing and 6 at the top, so the barrier assumes that the spin changes freely on the way.", "r²SCAN+rVV10": 2.75, "HSE06+rVV10": 2.8, "rev-vdW-DF2": 2.5, "RPBE": 2.24}, {"member": "monolayer 1T-PtS₂", "note": "A trap lies on the path, out of which the atom has to climb about 2.7 eV in r²SCAN+rVV10, more than the barrier from above. On the way from below the atom meets a trap, out of which it has to climb about 3.6 eV in r²SCAN+rVV10, more than the barrier from that side. In r²SCAN+rVV10 the cell's moment is 2 μB at the upper landing and 0 at the top, so the barrier assumes that the spin changes freely on the way.", "r²SCAN+rVV10": 1.85, "HSE06+rVV10": 2.22, "rev-vdW-DF2": 1.23, "RPBE": 1.36}, {"member": "monolayer 1T-SnS₂", "note": "A trap lies on the path, out of which the atom has to climb about 1.9 eV in r²SCAN+rVV10, more than the barrier from above. On the way from below the atom meets a trap, out of which it has to climb about 2.5 eV in r²SCAN+rVV10, more than the barrier from that side. The finer k-mesh moved r²SCAN+rVV10's binding energy from 6.13 to 5.80 eV, so it probably depends on the cell's size too.", "r²SCAN+rVV10": 0.7, "HSE06+rVV10": 0.6, "rev-vdW-DF2": 1.09, "RPBE": 1.14}, {"member": "monolayer 1T-TiS₂", "note": "From above the atom can stop at a height of 1.8 Å, but a way that never rises more than 0.1 eV above that leads on to a minimum that is 0.87 eV lower, in r²SCAN+rVV10 on the coarser k-mesh. So that minimum is taken as the landing. In r²SCAN+rVV10 the cell's moment is 2 μB at the upper landing and 0 at the top, so the barrier assumes that the spin changes freely on the way.", "r²SCAN+rVV10": 1.44, "HSE06+rVV10": 1.44, "rev-vdW-DF2": 1.42, "RPBE": 1.46}, {"member": "monolayer 1T-ZrS₂", "note": "In r²SCAN+rVV10 the cell's moment is 0 μB at the upper landing and 2 at the top, so the barrier assumes that the spin changes freely on the way. The top is a crossing of two electronic states, and not a smooth saddle. Other functionals would put that crossing elsewhere, so their single points there are probably too low.", "r²SCAN+rVV10": 1.88, "HSE06+rVV10": 1.97, "rev-vdW-DF2": 1.6, "RPBE": 1.61}, {"member": "monolayer GaS", "note": "A trap lies on the path, out of which the atom has to climb about 4.2 eV in r²SCAN+rVV10, more than the barrier from above. On the way from below the atom meets a trap, out of which it has to climb about 2.8 eV in r²SCAN+rVV10, more than the barrier from that side. In r²SCAN+rVV10 the cell's moment is 2 μB at the upper landing and 4 at the top, so the barrier assumes that the spin changes freely on the way.", "r²SCAN+rVV10": 2.17, "HSE06+rVV10": 2.11, "rev-vdW-DF2": 2.04, "RPBE": 1.94}, {"member": "monolayer GaSe", "note": "A trap lies on the path, out of which the atom has to climb about 4.2 eV in r²SCAN+rVV10, more than the barrier from above. On the way from below the atom meets a trap, out of which it has to climb about 3.1 eV in r²SCAN+rVV10, more than the barrier from that side. A negative barrier means that those single points put the top's structure under the landing's, so that they show no barrier at that structure. In r²SCAN+rVV10 the opening holds the atom 4.3 eV more tightly than the perfect sheet does, so getting away costs more than passing. The top is a crossing of two electronic states, and not a smooth saddle. Other functionals would put that crossing elsewhere, so their single points there are probably too low.", "r²SCAN+rVV10": 1.98, "HSE06+rVV10": 1.9, "rev-vdW-DF2": 1.56, "RPBE": 1.57}, {"member": "monolayer InSe", "note": "A trap lies on the path, out of which the atom has to climb about 3.0 eV in r²SCAN+rVV10, more than the barrier from above. On the way from below the atom meets a trap, out of which it has to climb about 2.6 eV in r²SCAN+rVV10, more than the barrier from that side. The highest hop stays outside the sheet, on one face, so the crossing itself is easier than the barrier. In r²SCAN+rVV10 the opening holds the atom 3.5 eV more tightly than the perfect sheet does, so getting away costs more than passing.", "r²SCAN+rVV10": 1.17, "HSE06+rVV10": 1.16, "rev-vdW-DF2": 1.08, "RPBE": 1.02}], "agreement": {"margin": 0.1, "all methods": {"on_each_member's_sign": {"agree": 17, "disagree": 0}, "on_each_pair's_order": {"agree": 113, "disagree": 11, "too_close_to_tell": 12}}, "rev-vdW-DF2 against r²SCAN+rVV10": {"on_each_member's_sign": {"agree": 17, "disagree": 0}, "on_each_pair's_order": {"agree": 122, "disagree": 4, "too_close_to_tell": 10}, "mean_difference": -0.179, "mean_absolute_difference_as_percent_of_the_mean_size": 10.8, "mean_absolute_difference_in_changes_between_members_as_percent_of_their_mean_size": 23.3}, "RPBE against r²SCAN+rVV10": {"on_each_member's_sign": {"agree": 17, "disagree": 0}, "on_each_pair's_order": {"agree": 117, "disagree": 5, "too_close_to_tell": 14}, "mean_difference": -0.131, "mean_absolute_difference_as_percent_of_the_mean_size": 10.2, "mean_absolute_difference_in_changes_between_members_as_percent_of_their_mean_size": 24.6}, "HSE06+rVV10 against r²SCAN+rVV10": {"on_each_member's_sign": {"agree": 15, "disagree": 0}, "on_each_pair's_order": {"agree": 97, "too_close_to_tell": 6}, "mean_difference": 0.048, "mean_absolute_difference_as_percent_of_the_mean_size": 4.5, "mean_absolute_difference_in_changes_between_members_as_percent_of_their_mean_size": 12.2}}}, {"quantity": "the atom's binding energy in the deepest minimum that was found at the opening with the sheet's atoms in their places, from the free atom (positive where it binds), in eV", "methods_and_checks": ["Plane-wave PAW DFT in our DFT code, on a neutral, free-standing sheet. r²SCAN+rVV10 (in TaS₂ and NbS₂, rev-vdW-DF2) relaxed the minima and paths, which the learned potential PET-MAD-S 1.6 proposed, and the other functionals are single points at its structures. The barriers are unchecked, as we found no measured one for a metal's passage through a known opening. Against related measurements, mostly on supported sheets or bulk crystals, r²SCAN+rVV10 missed two of our marks. Taking a top under the free atom's energy plus 0.3 eV as passable, it gave 4 of 5 reported outcomes (3 of them inferred with DFT's help), but not the only one that was blocked, Au at bilayer silica. For K on graphene it gave a binding 46% (0.46 eV) stronger, and a height just over 7% lower, than those on graphite, against marks of 25% and 7%. It met our marks on 6 bond lengths in graphene's holes (1.2% off on average; 4 are EXAFS fits of N-doped carbon powders) and on adatoms' sites and magnetism (5 of 6 right, but not Co's site). The search can miss a lower path or minimum. A second one, with other random starts and twice the effort, moved 5 of 58 random cases' barriers by over 0.1 eV: one down by 0.4 eV (53%), and four up by 8 to 14%. Another learned potential led DFT to a barrier over 0.1 eV lower in 2 of 27 (by 4 to 5%), and to such a deeper minimum in 1 of 28 (by 7% of its binding). Cells about twice as large moved 10 barriers by 0.05 eV on average (1.5% of their mean, but 45% of the smallest), and their binding energies by up to 7%, though the cases that depend most on the k-mesh weren't among them. In 4 cases VASP, on the same structures, differed by up to 0.02 eV in the barrier (at most 8%) and up to 0.13 eV in the binding energy (29% of that one)."], "members": [{"member": "monolayer 1H-MoSe₂", "note": "The top is a crossing of two electronic states, and not a smooth saddle. Other functionals would put that crossing elsewhere, so their single points there are probably too low.", "r²SCAN+rVV10": 3.76, "HSE06+rVV10": 3.96, "rev-vdW-DF2": 4.31, "RPBE": 3.22}, {"member": "monolayer 1H-MoS₂", "r²SCAN+rVV10": 3.69, "HSE06+rVV10": 3.9, "rev-vdW-DF2": 4.24, "RPBE": 3.15}, {"member": "monolayer 1H-MoTe₂", "r²SCAN+rVV10": 4.48, "HSE06+rVV10": 4.69, "rev-vdW-DF2": 5.24, "RPBE": 4.04}, {"member": "monolayer 1H-NbS₂", "rev-vdW-DF2": 5.4, "r²SCAN+rVV10": 4.56, "RPBE": 4.23}, {"member": "monolayer 1H-TaS₂", "rev-vdW-DF2": 5.1, "r²SCAN+rVV10": 4.24, "RPBE": 3.91}, {"member": "monolayer 1H-WSe₂", "note": "The top is a crossing of two electronic states, and not a smooth saddle. Other functionals would put that crossing elsewhere, so their single points there are probably too low.", "r²SCAN+rVV10": 3.66, "HSE06+rVV10": 3.83, "rev-vdW-DF2": 4.21, "RPBE": 3.11}, {"member": "monolayer 1H-WS₂", "r²SCAN+rVV10": 3.53, "HSE06+rVV10": 3.72, "rev-vdW-DF2": 4.08, "RPBE": 2.98}, {"member": "monolayer 1T-HfSe₂", "r²SCAN+rVV10": 3.26, "HSE06+rVV10": 3.34, "rev-vdW-DF2": 4.03, "RPBE": 3.05}, {"member": "monolayer 1T-HfS₂", "r²SCAN+rVV10": 3.69, "HSE06+rVV10": 3.89, "rev-vdW-DF2": 4.34, "RPBE": 3.35}, {"member": "monolayer 1T-PtSe₂", "note": "In r²SCAN+rVV10 a minimum with an atom of the sheet out of its place lies 1.17 eV deeper.", "r²SCAN+rVV10": 4.21, "HSE06+rVV10": 4.24, "rev-vdW-DF2": 4.46, "RPBE": 3.31}, {"member": "monolayer 1T-PtS₂", "note": "In r²SCAN+rVV10 a minimum with an atom of the sheet out of its place lies 1.7 eV deeper. In its deepest minimum the guest has taken the site of one Pt, which it has pushed 1.9 Å away. That minimum still counts, as that atom keeps at least half of its bonds.", "r²SCAN+rVV10": 4.09, "HSE06+rVV10": 3.99, "rev-vdW-DF2": 4.66, "RPBE": 3.65}, {"member": "monolayer 1T-SnS₂", "note": "The finer k-mesh moved r²SCAN+rVV10's binding energy from 6.13 to 5.80 eV, so it probably depends on the cell's size too.", "r²SCAN+rVV10": 5.8, "HSE06+rVV10": 5.51, "rev-vdW-DF2": 6.96, "RPBE": 5.78}, {"member": "monolayer 1T-TiS₂", "r²SCAN+rVV10": 4.01, "HSE06+rVV10": 4.01, "rev-vdW-DF2": 4.95, "RPBE": 3.95}, {"member": "monolayer 1T-ZrS₂", "note": "The top is a crossing of two electronic states, and not a smooth saddle. Other functionals would put that crossing elsewhere, so their single points there are probably too low.", "r²SCAN+rVV10": 3.98, "HSE06+rVV10": 4.15, "rev-vdW-DF2": 4.66, "RPBE": 3.66}, {"member": "monolayer GaS", "r²SCAN+rVV10": 4.63, "HSE06+rVV10": 4.77, "rev-vdW-DF2": 5.14, "RPBE": 4.16}, {"member": "monolayer GaSe", "note": "The top is a crossing of two electronic states, and not a smooth saddle. Other functionals would put that crossing elsewhere, so their single points there are probably too low.", "r²SCAN+rVV10": 4.95, "HSE06+rVV10": 5.07, "rev-vdW-DF2": 5.43, "RPBE": 4.45}, {"member": "monolayer InSe", "r²SCAN+rVV10": 4.34, "HSE06+rVV10": 4.49, "rev-vdW-DF2": 4.84, "RPBE": 3.9}], "agreement": {"margin": 0.1, "all methods": {"on_each_member's_sign": {"agree": 17, "disagree": 0}, "on_each_pair's_order": {"agree": 105, "disagree": 6, "too_close_to_tell": 25}}, "rev-vdW-DF2 against r²SCAN+rVV10": {"on_each_member's_sign": {"agree": 17, "disagree": 0}, "on_each_pair's_order": {"agree": 115, "disagree": 4, "too_close_to_tell": 17}, "mean_difference": 0.657, "mean_absolute_difference_as_percent_of_the_mean_size": 15.8, "mean_absolute_difference_in_changes_between_members_as_percent_of_their_mean_size": 35.1}, "RPBE against r²SCAN+rVV10": {"on_each_member's_sign": {"agree": 17, "disagree": 0}, "on_each_pair's_order": {"agree": 112, "disagree": 3, "too_close_to_tell": 21}, "mean_difference": -0.411, "mean_absolute_difference_as_percent_of_the_mean_size": 9.8, "mean_absolute_difference_in_changes_between_members_as_percent_of_their_mean_size": 33.1}, "HSE06+rVV10 against r²SCAN+rVV10": {"on_each_member's_sign": {"agree": 15, "disagree": 0}, "on_each_pair's_order": {"agree": 90, "disagree": 1, "too_close_to_tell": 14}, "mean_difference": 0.0987, "mean_absolute_difference_as_percent_of_the_mean_size": 3.6, "mean_absolute_difference_in_changes_between_members_as_percent_of_their_mean_size": 20.1}}}]}